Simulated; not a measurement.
{"formula": "La6Si2N", "space_group": "P2_1/c", "property": "Bader charges", "method": {"name": "r²SCAN, with Bader's analysis of the density", "program": "our DFT code", "known_error": "In our tests on over 100 crystals, our DFT code's and VASP's mean charges of an element differed by 0.01 e in the median, and by about 0.3 e at most, in perchlorates, where our DFT code's match a calculation with all the electrons."}, "notes": ["Sites are numbered by element in the order of the structure's list, and are given only where an element's atoms differ by 0.05 e or more.", "A Bader charge is not an oxidation state: in a salt it's usually smaller, and in an alloy it also counts how the atoms share the space.", "Our own script averages the atoms' charges, and gives any maximum of the density on a bond between two like atoms of a non-metal or metalloid to those atoms.", "Electrons between the atoms, as in an electride, count as an atom's unless the density has a maximum there.", "The remaining notes are on the crystal's structure and ground state.", "r²SCAN can give a metal moments that are too large, or that the real one lacks, and can choose the wrong order."], "caution": "The crystal's structure or ground state is in some doubt; see the notes after the results.", "values": {"mean_charges_e": {"La": 0.97, "Si": -2.02, "N": -1.79}, "charges_of_unlike_sites_e": {"La1": 1.06, "La2": 0.8, "La3": 1.05}, "mean_basin_volumes_Å3": {"La": 29.9, "Si": 35.1, "N": 15.5}}, "structure": {"cell": {"a": 6.665, "b": 8.047, "c": 11.674, "beta": 122.23}, "sites": [["La", "4e", 0.1274, 0.031, 0.2481], ["La", "4e", 0.1871, 0.7001, 0.0554], ["La", "4e", 0.3802, 0.1558, 0.0511], ["Si", "4e", 0.3185, 0.1193, 0.7462], ["N", "2a", 0, 0, 0]], "relaxed_in": "r²SCAN", "starting_structure": "a calculated one from the Alexandria database"}, "ground_state": {"method": "r²SCAN", "program": "our DFT code", "energy_above_hull_meV_per_atom": 11, "magnetic_order": "ferromagnetic", "kind_of_order_is_decided_in_this_method": false}, "notes_on_the_results": {"notes": ["The remaining notes are on the crystal's structure and ground state.", "The magnetic order is undecided, since a rougher run with opposed spins, which are slight within the atomic spheres, ended near or below parallel spins and wasn't followed up."]}, "run_times": {"this_property": ["Our DFT code, r²SCAN single point with Bader charges, 2 runs (18 atoms, 180 k-points, spin-polarised): 9.6 to 16 min each on 16 vCPUs (AMD EPYC)."]}}